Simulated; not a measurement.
{"property": "core-level binding energies and their shifts (XPS)", "surface": "bare GaAs(110)", "species": "SiH2I2 (diiodosilane), after a reaction on the surface. It is split into H2ISi (bonded to the surface's As) and I (bonded to the surface's Ga). Within the adsorbate 1 I–Si bond opened.", "structure_from": "r²SCAN+rVV10 in our DFT code relaxed it, after a search with a learned potential. That search was for the whole adsorbate and met this product on the way, so other products may lie lower, and the barrier to it wasn't calculated. In that functional it lies at -1.70 eV from the clean slab and the free adsorbate.", "series": ["Core levels of the products of the adsorption of the disubstituted silanes, SiH2X2, on bare GaAs(110), changing the group X", "Core levels of the products of the adsorption of SiH2I2 on the bare (110) faces of zinc-blende semiconductors, changing the compound"], "slab": "The slab was cut from the bulk crystal, with 5 atomic layers and a bare, relaxed back. The lowest 2 are held. Here its cell has 30 Ga, 30 As, Si, 2 H and 2 I in all, on 1.35 nm², which makes 0.74 of the added species per nm².", "definition": "A binding energy is the energy that takes one electron out of that atom's core shell, with the other electrons relaxed and the nuclei held, as in the main line of an X-ray photoelectron spectrum (XPS). It counts from the clean face's vacuum level, with the substrate's own lines held where they are on the clean face, as spectra are aligned in practice. A measured spectrum counts from the sample's Fermi level, and so lies several eV lower, so it's the distances between the lines here, the substrate's included, that compare with one. A shift is this line less the other, so that a positive one is a higher binding energy. Its initial-state part is the change in the depth of the shell's Kohn–Sham level without a hole, and its final-state part is the rest, which is negative where the hole is better screened. Satellites, multiplets and vibrations are left out.", "method": "Plane-wave PAW DFT in VASP 6.6.1, in r²SCAN, HSE06 and PBEsol, all on that one structure, with a cutoff of 450 eV, real-space projectors, Gaussian smearing of 0.05 eV, a shifted 2×2 mesh, and the Coulomb kernel cut off across the vacuum. The PAW files are Ga_d, As_GW, Si_GW, H and I. Each energy is the difference of two self-consistent total energies, with and without the hole (ΔSCF). The hole is spherical and has no spin, and the rest of the core is frozen. The runs have no spin. The electron leaves the slab. Our own classical correction turns the thin slab, with a hole in every cell, into a thick solid with one hole. It treats the hole as a charge in a layered dielectric (after Komsa and Pasquarello, Phys. Rev. Lett. 110, 095505, 2013), whose permittivity is the slab's own answer to a field in r²SCAN. With a hole the bands' fillings are held, with few or no empty bands, so VASP's warnings of too few bands and of their order are expected. The energy is minimised until a step gains under 3 meV, or for at most 16 steps (twice, if those still gain over 30), in PBEsol from the ground state's orbitals, and then in each other functional from the last one's. That aims at the state which grows out of the ground state, though where the hole pulls an empty level down, electrons can drift into it. HSE06 took one point of that mesh, plus r²SCAN's change from there to the whole mesh. Charges are Bader's, from critic2, and count the hole's own. They're only a rough guide to a shift, since a hole makes its atom's basin swell, and the border between two atoms of one element moves easily. So a species' gain of Bader electrons overstates what the hole draws from the slab, most of all where its atom is bonded to the surface. A bond here is a distance within about 0.4 Å of the sum of two covalent radii. For H that is 0.3 Å, so a line's fragment may be named without an H that bridges to the surface.", "scale": "The calculation gives only differences, so each functional is made to match one measured line of each element, which no shift depends on: Si 2p3/2 at 107.1 eV in SiH4 gas (our estimate from the 107.3 eV that Ozaki et al., 2016 give for Si 2p, which we take for the doublet's centre); I 3d5/2 at 627.56 eV in HI gas (as given by Beach, 1985); Ga 2p3/2 at 1116.4 eV from the Fermi level in gallium (as given by the X-Ray Data Booklet), with HSE06 made to match r²SCAN on GaMe3 gas instead; As 3d5/2 at 41.7 eV from the Fermi level in arsenic (as given by the X-Ray Data Booklet), with HSE06 made to match r²SCAN on AsH3 gas instead. ", "known_errors": "Our lab check was on bare and ended faces of Si, Ge, diamond and SiC, small organic molecules on Si and Ge, and bare III–V faces. r²SCAN missed 31 measured shifts between two lines of one element in one sample by 0.12 eV on average, or 25% of their mean size (HSE06 by 0.12 eV and PBEsol by 0.14 eV), and by 0.6 at most, and had the right sign in 24 of the 25 of 0.2 eV or more. It missed 6 distances between lines of unlike elements by 0.17 eV on average, or 0.06% (HSE06 by 0.16 eV and PBEsol by 0.24 eV), and by 0.3 at most. In a change of those from one species or surface to another it missed by 0.23 eV, or 25% of the changes' mean size. That met our own marks. It had no case like this one, with such a species on this sort of substrate, so these values' errors may be larger. The scale of Ga and As is set in a metallic crystal, and carries over to other materials less well. On such scales r²SCAN's binding energies of gases were off from measurements by -0.1 to +0.1 eV for Sn, -1.2 to -0.3 eV for Ti, -1.1 to -0.3 eV for Cr, +0.3 to +0.4 eV for Fe and +0.2 to +0.9 eV for Co (at most 0.3%), and no other element was tested. A distance between such a line and another element's has that error too, and shifts between like compounds should be surer. On the molecules by which we chose the PAW files, r²SCAN's shifts differed on average from those of all-electron PySCF, whose whole core relaxes, by 0.18 eV for Si (7%; 6 molecules; 0.11 eV in the final-state part alone), 0.05 eV for I (1%; 3 molecules; 0.32 eV in the final-state part alone), 0.04 eV for Ga (2%; 4 molecules; 0.29 eV in the final-state part alone) and 0.07 eV for As (3%; 3 molecules; 0.03 eV in the final-state part alone). In tests on a few insulators and semiconductors, a line moved by 0.03 eV on average and 0.16 at most with the holes twice as far apart, at the same coverage (21 holes, in PBEsol); by 0.03 eV on average and 0.10 at most with a thicker slab (9 holes, in PBEsol); by 0.01 eV on average and 0.08 at most with a finer k-mesh (15 holes, in PBEsol); by 0.03 eV on average and 0.13 at most with a cutoff of 600 eV and exact projectors (9 holes, in r²SCAN). Between our thin slabs of one compound, the distance of the substrate's own lines from each other varies by up to about 0.4 eV (0.7 in SrTiO₃). No shift of a surface species from a free molecule was checked against measurements, and such a one also has the error of the face's vacuum level. The lines are for this coverage, and include the field of the species in the other cells. In three PBEsol tests outside metals, a quarter of the coverage moved a line by 0.14 to 0.37 eV, or 14 to 27% of the species' change to the vacuum level. A line also depends on its structure: bonds 0.02 Å shorter moved one molecule's Hf 4f by 0.22 eV.", "substrate": {"about": "Its own lines are of a hole on one atom near the clean slab's middle, which is only 4 Å under its outermost atoms, moved by their initial-state shifts to the mean of that element's atoms there.", "binding_energy_eV": {"Ga 2p3/2": {"r²SCAN": 1121.82, "HSE06": 1121.84, "PBEsol": 1121.66}, "As 3d5/2": {"r²SCAN": 45.7, "HSE06": 45.74, "PBEsol": 45.76}}, "electronic_permittivity_in_the_slab's_middle_in_r²SCAN": 11.9, "change_of_the_vacuum_level_from_the_clean_face's_in_r²SCAN_eV": 0.01}, "lines": [{"line": "Si 2p3/2", "atom": "Si1", "which_is": "Si in H2ISi, bonded to 2 H and I, and to As of the surface", "atoms_like_it_with_itself": 1, "bond_lengths_ang": {"H": [1.48, 1.49], "I": [2.49], "surface As": [2.33]}, "height_over_the_clean_face's_outermost_heavy_atom_ang": 1.4, "binding_energy_eV": {"r²SCAN": 106.17, "HSE06": 106.22, "PBEsol": 106.04}, "shifts": [{"from": "free SiH2I2's Si bonded to 2 H and 2 I", "eV": {"r²SCAN": -1.85, "HSE06": -1.86, "PBEsol": -1.92}, "initial-state_part_in_r²SCAN_eV": 0.1, "final-state_part_in_r²SCAN_eV": -1.95}], "in_r²SCAN": {"bader_charge_without_and_with_the_hole_e": [2.1, 0.85], "species'_gain_of_bader_electrons_with_the_hole": 0.87, "correction_for_the_hole's_images_already_included_eV": 2.3}}, {"line": "I 3d5/2", "atom": "I2", "which_is": "I, bonded to Ga of the surface", "atoms_like_it_with_itself": 1, "bond_lengths_ang": {"surface Ga": [2.55]}, "height_over_the_clean_face's_outermost_heavy_atom_ang": 2.0, "binding_energy_eV": {"r²SCAN": 623.91, "HSE06": 623.87, "PBEsol": 623.94}, "shifts": [{"from": "free SiH2I2's I bonded to Si", "eV": {"r²SCAN": -2.73, "HSE06": -2.77, "PBEsol": -2.7}, "initial-state_part_in_r²SCAN_eV": -0.77, "final-state_part_in_r²SCAN_eV": -1.96}], "in_r²SCAN": {"bader_charge_without_and_with_the_hole_e": [-0.46, 0.14], "species'_gain_of_bader_electrons_with_the_hole": 0.35, "correction_for_the_hole's_images_already_included_eV": 2.38}}, {"line": "I 3d5/2", "atom": "I3", "which_is": "I in H2ISi, bonded to Si", "atoms_like_it_with_itself": 1, "bond_lengths_ang": {"Si": [2.49]}, "height_over_the_clean_face's_outermost_heavy_atom_ang": 1.9, "binding_energy_eV": {"r²SCAN": 625.47, "HSE06": 625.44, "PBEsol": 625.41}, "shifts": [{"from": "free SiH2I2's I bonded to Si", "eV": {"r²SCAN": -1.17, "HSE06": -1.2, "PBEsol": -1.24}, "initial-state_part_in_r²SCAN_eV": 0.81, "final-state_part_in_r²SCAN_eV": -1.98}], "in_r²SCAN": {"bader_charge_without_and_with_the_hole_e": [-0.49, 0.09], "species'_gain_of_bader_electrons_with_the_hole": 0.41, "correction_for_the_hole's_images_already_included_eV": 2.35}}, {"line": "Ga 2p3/2", "atom": "Ga4", "which_is": "surface Ga bonded to 3 As, and to I of the species", "atoms_like_it_with_itself": 1, "bond_lengths_ang": {"As": [2.43, 2.46, 2.55], "species I": [2.55]}, "height_over_the_clean_face's_outermost_heavy_atom_ang": -0.2, "binding_energy_eV": {"r²SCAN": 1122.01, "HSE06": 1122.04, "PBEsol": 1121.85}, "shifts": [{"from": "the substrate's own line", "eV": {"r²SCAN": 0.19, "HSE06": 0.2, "PBEsol": 0.19}, "initial-state_part_in_r²SCAN_eV": -0.06, "final-state_part_in_r²SCAN_eV": 0.25}], "in_r²SCAN": {"bader_charge_without_and_with_the_hole_e": [0.79, 0.74], "correction_for_the_hole's_images_already_included_eV": 2.19}}, {"line": "As 3d5/2", "atom": "As5", "which_is": "surface As bonded to 3 Ga, and to Si of the species", "atoms_like_it_with_itself": 1, "bond_lengths_ang": {"Ga": [2.45, 2.47, 2.55], "species Si": [2.33]}, "height_over_the_clean_face's_outermost_heavy_atom_ang": -0.4, "binding_energy_eV": {"r²SCAN": 46.25, "HSE06": 46.31, "PBEsol": 46.27}, "shifts": [{"from": "the substrate's own line", "eV": {"r²SCAN": 0.56, "HSE06": 0.57, "PBEsol": 0.51}, "initial-state_part_in_r²SCAN_eV": 0.33, "final-state_part_in_r²SCAN_eV": 0.23}], "in_r²SCAN": {"bader_charge_without_and_with_the_hole_e": [-0.85, -0.95], "correction_for_the_hole's_images_already_included_eV": 2.17}}], "agreement_of_the_functionals": {"shifts_whose_sign_they_agree_on": 5, "shifts_whose_sign_they_disagree_on": 0, "their_mean_span": "0.06 eV, or 4% of the shifts' mean size"}, "clean_face's_top_atoms'_binding_energies_in_r²SCAN_eV": ["As bonded to 3 Ga, 0.0 Å deep: 45.49", "Ga bonded to 3 As, 0.7 Å deep: 1122.11"], "structure": {"about": "In Å, with z along the outward normal. The atoms with lines are numbered, and the rest of the species and the slab's nearest atoms follow.", "cell_ang": [[11.98, 0.0, 0.0], [0.0, 11.295, 0.0], [0.0, 0.0, 22.0]], "atoms": ["Si1 0.00 0.00 0.00", "I2 2.22 -4.00 0.65", "I3 2.07 1.28 0.53", "Ga4 2.54 -2.80 -1.59", "As5 0.35 -1.49 -1.75", "H -0.36 -0.65 1.27", "H -1.00 1.04 -0.36", "As 4.37 -1.22 -1.36", "Ga -1.85 -2.53 -2.08", "As 2.33 -4.26 -3.55", "Ga 0.33 0.03 -3.70", "Ga -1.69 3.19 -2.05", "Ga 2.28 3.09 -1.88", "As -1.69 1.37 -3.64"]}, "run_times": ["the ground state of a slab in VASP, in PBEsol and then r²SCAN, with its answer to a field (65 atoms): 971 s on 16 vCPUs (AMD EPYC).", "the ground state of a slab in VASP, in PBEsol and then r²SCAN and then HSE06 (65 atoms): 1,024 s on 16 vCPUs (Intel Xeon).", "a core hole of a slab in VASP, in PBEsol and then r²SCAN, 5 runs (65 atoms): 406 to 509 s each on 16 vCPUs (AMD EPYC, Intel Xeon).", "a core hole of a slab in VASP, in PBEsol and then r²SCAN and then HSE06, 5 runs (65 atoms): 681 to 1,145 s each on 16 vCPUs (AMD EPYC)."]}